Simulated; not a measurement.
{"formula": "ScNpO4(OH)2", "space_group": "P-1", "property": "effective masses", "method": {"name": "r²SCAN without spin–orbit coupling or phonons, as the bare bands' conductivity masses, averaged over each edge's carriers at 300 K", "program": "The DFT code and BoltzTraP2 26.3.1"}, "notes": ["A carrier's mass is the harmonic mean over directions.", "The distance to the next band is the least at one k-point, among the states within 0.1 eV of the edge.", "Values are capped at 50 mₑ. A heavier mass is only rough, and the interpolation's noise can make it far too light.", "In reality an actinide's 5f bands are much changed by spin–orbit coupling and by correlation, which are left out, so the figures for any edge that is made of them are only a rough guide.", "Coordinates of k are in the reciprocal axes of the conventional cell.", "The remaining notes are on the crystal's structure and ground state.", "Where empty 5f levels set the gap, that in r²SCAN can be far narrower than a hybrid functional's, and we haven't tested it against measurement.", "With spin–orbit coupling a gap in r²SCAN is usually too narrow, so it needn't be nearer the real one than the gap without."], "caution": "Some of these results are doubtful; see the notes after them.", "structure": {"cell": {"a": 5.049, "b": 5.215, "c": 5.631, "alpha": 62.97, "beta": 89.53, "gamma": 63.61}, "sites": [["Sc", "1a", 0, 0, 0], ["Np", "1f", 0.5, 0, 0.5], ["O", "2i", 0.0782, 0.5193, 0.24], ["O", "2i", 0.2683, 0.8579, 0.7415], ["O", "2i", 0.382, 0.8737, 0.269], ["H", "2i", 0.1021, 0.503, 0.7619]], "relaxed_in": "r²SCAN", "starting_structure": "a calculated one from the Alexandria database"}, "values": {"electron_mass_mₑ": "over 50", "electron_masses_by_direction_mₑ": {"at 19° from [1−10]": "over 50", "at 14° from b": "over 50", "at 2° from the normal to the ab plane": "over 50"}, "electron_density_of_states_mass_mₑ": "over 50", "conduction_bottom_at": "zone-boundary point k = (0.5, 0, 0)", "distance_to_the_next_conduction_band_eV": 0.55, "hole_mass_mₑ": 2.4, "hole_masses_by_direction_mₑ": {"at 21° from c": 1.2, "at 21° from [1−11]": 3.7, "at 13° from [110]": 8.4}, "hole_density_of_states_mass_mₑ": 3.9, "effective_density_of_valence_states_at_300_K_per_cm3": 1.9e+20, "valence_top_at": "zone-boundary point k = (0.5, 0.5, 0)", "distance_to_the_next_valence_band_eV": 0.62}, "ground_state": {"method": "r²SCAN", "program": "dft", "energy_above_hull_meV_per_atom": 59, "magnetic_order": "none"}, "notes_on_the_results": {"notes": ["The conduction band comes within 0.02 eV of its bottom at the zone-boundary point k = (0.5, 0.5, 0) too.", "Electrons, whose edge lies at the zone-boundary point k = (0.5, 0, 0): 150 mₑ at 19° from [1−10], 250 at 14° from b and 2100 at 2° from the normal to the ab plane, with a harmonic mean of 270. Their band comes within 0.02 eV of that edge at the zone-boundary point k = (0.5, 0.5, 0), where the gap counts as direct. Their density-of-states mass, with all bands and valleys, is 52 mₑ. At the edge's own wavevector, the next band lies 0.55 eV higher. Among the states within 0.1 eV of the edge, that vertical distance is no smaller.", "The gap of these bands, 1.22 eV, is well under HSE06's with spin–orbit coupling, 2.74, so their edges may be other states than the real ones, or have other shapes."], "on_the_method": {"known_error": "We have no test on bands as narrow as its electrons', whose masses depend strongly on the functional, and whose real carriers often hop as small polarons."}}, "run_times": {"this_property": ["r²SCAN single point with band energies, 5 runs (10 atoms, 100 k-points): from 4 s (bands at 269 k-points) to 16 s (bands at 320 k-points) on 16 vCPUs, summing to 46 s.", "BoltzTraP2, band interpolation and Boltzmann transport (10 atoms, 2 bands, 760 irreducible k-points): 13 s on 4 vCPUs (Intel Xeon).", "Together these used 13 vCPU-minutes."]}}